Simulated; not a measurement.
{"formula": "CdZn4Te4Se", "space_group": "Imm2", "property": "point defect", "of": {"defect": "Cd vacancy"}, "method": {"name": "r²SCAN+rVV10 supercell at one k-point, searched from several starting structures in PBEsol, corrected for its size, and set against HSE06's band edges", "program": "VASP 6.6.1, with our DFT code for the band edges and the permittivity, and pydefect 0.10.1 for the correction", "known_error": "This sort of defect wasn't checked systematically, but donors' levels deeper than 0.1 eV were 0.4 eV from measured ones on average, and anion vacancies' 0.6 eV, and localised holes were up to 0.8 eV too deep; formation energies were 0.5 eV off for Schottky and Frenkel pairs, nearly all in halides, and a like calculation of neutral oxygen vacancies was 0.8 eV off."}, "notes": ["Charges from +4 to −2 were calculated, in a supercell of 50 atoms whose images lie 10.5 Å apart. There, at one mean-value k-point, away from Γ, VASP relaxed 28 defect structures with PBEsol, and then, with r²SCAN+rVV10, the best at each charge that the defect held. A relaxation stops, often at its first step in the second functional, once it is predicted to gain under 4 meV more in the first or 8 meV in the second, and that gain is counted. One that runs out of steps may have up to 50 meV left. The size correction (after Kumagai and Oba) uses a static permittivity of 10.3.", "At a charge of 0 or above, the vacancy's holes can bond the anions around it in many ways. So further starting structures brought those anions together, or moved one towards the empty site. The most promising new structures, if any, were also relaxed in r²SCAN+rVV10, and count where it finds them clearly lower. A still lower one isn't ruled out.", "Only the nearest neighbours are listed, so longer bonds may be left out.", "The remaining notes are on the crystal's structure and ground state.", "The gap in r²SCAN+rVV10 is typically 20 to 30% too narrow, by our tests.", "With spin–orbit coupling a gap in r²SCAN+rVV10 is usually too narrow, so it needn't be nearer the real one than the gap without."], "caution": "Some of these results are doubtful; see the notes after them.", "values": {"host_band_gap_eV": 2.03, "stable_charges": [0, -1, -2], "further_charges_may_be_stable": true, "transition_levels": [{"charges": "0/-1", "above_valence_band_eV": null, "below_conduction_band_eV": null}, {"charges": "-1/-2", "above_valence_band_eV": 0.66, "below_conduction_band_eV": 1.37}], "formation_energy_with_fermi_level_at_valence_band_top_eV": {"+2": 2.24, "0": null, "-1": 2.05, "-2": 2.71}, "formation_energy_with_fermi_level_in_mid_gap_eV": 0.68, "growth_for_these_energies": {"favours_the_defect": "most", "chemical_potentials_from_elements_at_0_K_eV": {"Cd": -1.03}, "in_equilibrium_with": ["the phases into which the crystal would decompose, in its place", "elemental Te", "solid CdTe from the Materials Project"]}, "opposite_growth": {"chemical_potentials_from_elements_at_0_K_eV": {"Cd": 0.0}, "in_equilibrium_with": ["the phases into which the crystal would decompose, in its place", "elemental Cd"], "adds_to_formation_energy_eV": 1.03}, "unpaired_electrons": {"-1": 1, "-2": 0}}, "structure": {"cell": {"a": 4.304, "b": 21.417, "c": 6.097}, "sites": [["Cd", "2a", 0, 0, 0], ["Zn", "4d", 0, 0.2029, 0.0334], ["Zn", "4d", 0, 0.4032, 0.0313], ["Te", "4d", 0, 0.1029, 0.2845], ["Te", "4d", 0, 0.3027, 0.2844], ["Se", "2b", 0, 0.5, 0.2459]], "relaxed_in": "r²SCAN+rVV10", "starting_structure": "a calculated one, made by putting other elements into a structure from the Materials Project or the Crystallography Open Database and relaxing it with the learned potential PET-OMat"}, "ground_state": {"method": "r²SCAN+rVV10", "program": "our DFT code", "energy_above_hull_meV_per_atom": 13, "magnetic_order": "none"}, "notes_on_the_results": {"notes": ["Aligned by the mean electrostatic potential, HSE06's valence-band top lies 0.26 eV below r²SCAN+rVV10's, and its conduction-band bottom 0.22 eV above r²SCAN+rVV10's, whose gap is 1.55 eV with the supercell's settings. These values leave out spin–orbit coupling, which narrows the ground state's gap by 0.23 eV. Unless it is said below, a deep level stays put while those edges move, so its depth changes by that edge's shift.", "The level (0/−1) isn't given: a further hole may well be held like the one before it, but this method can't show how deeply. At the level (−1/−2) the hole is localised on a single Te (one with 3 Zn neighbours), though it is at the point of spreading. Its energy is taken from the orbital that it empties, in the distorted cell with that orbital filled, since r²SCAN would spread it out, and moves with the valence-band top from r²SCAN to HSE06. In our tests holes that spread this far over their neighbours came out 0.2 to 0.3 eV too deep in a cell of the usual size. It isn't known whether the defect can turn positive.", "At a charge of −2, its 2 nearest Se (at first 2.65 Å away) move about 0.2 Å inwards, and its 2 nearest Te (at first 2.81 Å away) move about 0.3 Å inwards. At a charge of −1 the defect has the localised hole. 46% of its orbital is on one Te, with 12% on another Te nearby. The first Te's 3 bonds to Zn, of 2.59 Å, lengthen by between 0.04 and 0.10 Å. The Te moves 0.32 Å relative to those neighbours.", "At a charge of +2 it or the atoms near it can rearrange, but the best such structure that was found misses being stable by 0.23 eV where it comes nearest: one Te atom nearby moves 3.3 Å, into the empty site, and then has 2 Se at 2.77 Å and 1 Te at 2.91 Å.", "These energies put the crystal 13 meV per atom above its competing phases of other formulas, which is within the functional's error, so it is taken as level with them, which narrows the chemical potentials' range or fixes them.", "The following capture's numbers are only for information, and aren't settled, since the carrier is loosely trapped, and in GaN such a one's emission came out 0.8 eV too low. At a charge of −1 the defect can capture an electron from the conduction-band bottom, which frees 1.37 eV. The atoms then move, by 5.3 amu^½ Å in mass-weighted distance, and give 0.38 eV to phonons, so the emission peaks at 0.98 eV. Of that relaxation, 0.08 eV is the correction for the cell's size, mostly for the ions' polarisation beyond it. The motion and its forces are only those within the cell. By the forces that set off that motion, the phonons' mean energy is 15 meV, and so the Huang–Rhys factor is 25. That makes the band 0.18 eV wide at half its height in the cold, and 0.34 eV at 300 K. The two states' parabolas cross 0.63 eV up, which is the classical barrier to capture without light. Any error in HSE06's gap passes into these energies.", "These further numbers aren't settled. A state at a charge of 0 isn't counted, since this method can't put a further, loosely held hole on the same footing as the trapped first one. If it is counted, then by r²SCAN+rVV10's own states, at +4, +3, +2, +1, 0, −1 and −2, without the trapped one, (0/−2) lies 0.45 eV above the valence-band top, and the metastable (0/−1) lies 0.51 eV above the valence-band top. A carrier in a wide orbital is counted from its band edge there, and moves with it from r²SCAN to HSE06. The energy of so spread a hole depends on the cell. At its one k-point, the perfect crystal's highest filled level lies 0.27 eV below the valence-band top.", "These numbers aren't settled, and are only for information. With the Fermi level at the valence-band top, the formation energy came out at 2.00 eV or less at a charge of 0. A bound isn't a run's energy, but that of the next charge with a weakly bound carrier added.", "With the Fermi level at the valence-band top, the formation energy is 3.09 eV at a charge of +1. By these runs that charge is never stable, and in a larger cell the defect may not keep it.", "With the Fermi level less than 0.68 eV below the conduction-band bottom its energy is below zero, so it would form until it had pushed the Fermi level back."]}, "run_times": {"this_property": ["Our DFT code, r²SCAN single point, 2 runs (10 atoms): 8 s (36 k-points) and 19 s (200 k-points) on 4 vCPUs (AMD EPYC 9R45).", "Our DFT code, r²SCAN single point with band energies, 2 runs (10 atoms, 36 k-points): 14 s (bands at 4 k-points) and 42 s (bands at 60 k-points) on 4 vCPUs (Intel Xeon).", "Our DFT code, HSE06 single point (10 atoms, 48 k-points): 87 s on 16 vCPUs (AMD EPYC).", "Our DFT code, r²SCAN single point with band energies (10 atoms, 100 k-points, bands at 4 k-points): 13 s on 4 vCPUs (AMD EPYC).", "Our DFT code, r²SCAN DFPT Γ-point phonons, permittivity and Born charges with their ground state (10 atoms, 64 k-points, 432-point k-mesh for the density and further k-points of its own for the field's response): 2.0 min on 16 vCPUs (AMD EPYC).", "pydefect, finite-size charge corrections, 28 runs: 2 to 3 s each on 4 vCPUs, summing to 73 s.", "Its runs, timed or not, include those on the perfect crystal, and any on an element, but not those behind its hull of competing phases."]}}